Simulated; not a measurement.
{"formula": "Rb2ZrF6", "space_group": "P-3m1", "property": "core-level shift in X-ray photoemission", "of": {"line": "Rb 3d", "reference": "rubidium, in space group 229"}, "method": {"name": "r²SCAN without spin–orbit coupling, with a core electron taken out of one atom in a supercell of 54 atoms, and the valence electrons relaxed (ΔSCF). Our own script subtracts the reference crystal's result", "program": "VASP 6.6.1, with our DFT code and pydefect 0.10.1 for a charged supercell's images", "known_error": "Our only tests on halides were five lines of Cl, Br and I, whose shifts lay from 0.3 eV below rough measured ones to 1.7 above them, and in oxides with a gap most shifts were about 1 eV too high."}, "notes": ["The hole leaves the supercell charged. The screening part includes a correction of +0.98 eV for its periodic images, with the electrons' permittivity of 2.1 to 2.2 that our DFT code gives in r²SCAN.", "Counted from the valence band's top, as the known error's measurements of such crystals are too, a shift tells as much of that top as of the atom's charge. Counted from the Fermi level, as most spectra are, the line would lie higher by up to that top's real distance from the conduction band. The top is r²SCAN's, whose error differs between kinds of state, so a small shift between two crystals with unlike tops may be the functional's.", "A positive shift is a higher binding energy than the reference's. The initial-state part is from the level's depth in the ground state, and the screening part is positive where the hole is screened less well than in the reference. Satellites, vibrations and surfaces are left out.", "The level's depth is from the crystal's own cell, and the screening part from two runs of the supercell with the same settings, with the hole and without. There the hole's atom is a species of its own, and the others may have softer PAW files.", "The reference was calculated at its measured structure.", "The remaining notes are on the crystal's structure and ground state.", "The gap of a halide in r²SCAN is typically 25 to 35% too narrow, by our tests."], "values": {"binding_energy_from_the_valence_band_top_eV": 106.5, "binding_energy_shift_eV": -5.5, "initial_state_part_eV": -7.45, "screening_part_eV": 1.95, "counted_from": "the valence band's top", "reference_counted_from": "the Fermi level"}, "structure": {"cell": {"a": 6.124, "c": 4.766}, "sites": [["Rb", "2d", "1/3", "2/3", 0.3019], ["Zr", "1a", 0, 0, 0], ["F", "6i", 0.1592, 0.8408, 0.7691]], "relaxed_in": "r²SCAN", "starting_structure": "a measured one from the Crystallography Open Database"}, "ground_state": {"method": "r²SCAN", "program": "our DFT code", "energy_above_hull_meV_per_atom": 0, "magnetic_order": "none"}, "run_times": {"this_property": ["Our DFT code, r²SCAN DFPT permittivity and Born charges with their ground state (9 atoms, 80 k-points, further k-points of its own for the field's response): 11 s on 4 vCPUs (AMD EPYC).", "pydefect, image-charge correction: 2 s on 4 vCPUs (AMD EPYC).", "Its runs, timed or not, include those on its reference."]}}